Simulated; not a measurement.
{"formula": "SrTeSe2", "space_group": "Pmn2_1", "property": "dielectric response", "method": {"name": "r²SCAN perturbation theory for the field, and r²SCAN+rVV10 finite displacements for the vibrations, at 0 K", "program": "dft", "known_error": "In our tests against measurements, in r²SCAN, electronic permittivities of main-group and closed-shell compounds were typically 4% too high (65 crystals), and static ones under 20 were 4% off (85, mostly measured at room temperature)."}, "notes": ["In our tests on crystals that have gaps under 1.5 eV and no Pb or Bi, the electronic permittivity was up to 40% off.", "The indices and the reflectance, at normal incidence, hold well below the gap and above the vibrations, and the polarisability is by Clausius and Mossotti's relation. A single permittivity is a mean over directions, and the single index and the reflectance follow from the mean electronic permittivity. The principal indices are listed lowest first, and the birefringence is their spread.", "Tensors have x along a and y in the plane of a and b, and a Born tensor is that of the atom at its site's listed position, with a row for each direction of the field.", "The listed frequencies are harmonic, at Γ and transverse, with each degenerate set given once. Stability away from Γ wasn't calculated.", "The static permittivity is for a cell that keeps its shape, so it leaves out any part from a piezoelectric strain.", "The values leave out spin–orbit coupling.", "The remaining notes are on the crystal's structure and ground state.", "Without spin–orbit coupling, a narrow gap in r²SCAN+rVV10 of a compound of Sb, Te, Hg or Tl can be too wide as well as too narrow."], "caution": "Some of these results are doubtful; see the notes after them.", "values": {"static_permittivity": 18.0, "electronic_permittivity": 9.81, "ionic_permittivity": 8.16, "refractive_index": 3.13, "principal_refractive_indices": [2.312, 3.258, 3.672], "birefringence": 1.36, "reflectance_below_the_gap": 0.266, "electronic_polarisability_Å3_per_formula_unit": 22.4, "static_permittivity_tensor": [[22.2, 0, 0], [0, 8.21, 0], [0, 0, 23.5]], "electronic_permittivity_tensor": [[13.5, 0, 0], [0, 5.34, 0], [0, 0, 10.6]], "born_charges_e": [{"site": "Sr", "mean": 2.26, "tensor": [[2.32, 0, 0], [0, 2.28, -0.45], [0, 0.01, 2.17]]}, {"site": "Te", "mean": 2.15, "tensor": [[4.14, 0, 0], [0, 0.08, -1.45], [0, -3.17, 2.21]]}, {"site": "Se", "mean": -2.2, "tensor": [[-3.23, -0.22, 0.95], [-0.17, -1.18, 0.16], [1.02, 0.2, -2.19]]}], "infrared_active_frequencies_cm-1": [47, 60, 68, 72, 83, 98, 101, 117, 125, 144, 152, 154, 161, 162, 167, 204], "permittivity_that_each_adds": [2.56, 0.03, 0.0, 0.13, 0.26, 0.07, 0.25, 0.28, 0.67, 0.19, 2.58, 0.07, 0.77, 0.04, 0.17, 0.07], "other_optical_frequencies_cm-1": [63, 99, 113, 128, 196], "highest_polar_longitudinal_frequency_cm-1": 210}, "structure": {"cell": {"a": 7.893, "b": 4.602, "c": 6.924}, "sites": [["Sr", "2a", 0, 0.2269, 0], ["Te", "2a", 0, 0.5835, 0.4159], ["Se", "4b", 0.2365, 0.7428, 0.1664]], "relaxed_in": "r²SCAN+rVV10", "starting_structure": "a calculated one from the Alexandria database"}, "ground_state": {"method": "r²SCAN+rVV10", "program": "dft", "energy_above_hull_meV_per_atom": 71, "magnetic_order": "none"}, "notes_on_the_results": {"notes": ["The least direct gap is only 1.26 eV in r²SCAN+rVV10, whose gaps are usually too narrow, so the electronic permittivity and the figures that grow with it may be too large. In our tests r²SCAN's ε∞ was 7% above measurement in GaAs, but 29% in Cu₂O, whose band edge has d states.", "Of the 8.16 that the ions add to the mean permittivity, 2.58 comes from the vibration at 152 cm⁻¹ (kinetic energy 59% Se, 22% Sr and 20% Te), 2.56 from that at 47 cm⁻¹ (62% Te, 22% Se and 17% Sr) and 0.77 from that at 161 cm⁻¹ (61% Se and 29% Sr). The polar vibrations' mean frequency, weighted by what each adds and taken over inverse squares, is 74 cm⁻¹.", "The lowest optical vibration's kinetic energy is 62% Te, 22% Se and 17% Sr, and the highest one's 59% Se and 36% Te."]}, "run_times": {"this_property": ["r²SCAN+rVV10 finite-difference Γ-point phonons with their ground state (8 atoms, 90 k-points): 92 s on 16 vCPUs (Intel Xeon).", "r²SCAN DFPT permittivity and Born charges with their ground state (8 atoms, 90 k-points, further k-points of its own for the field's response): 40 s on 16 vCPUs (Intel Xeon).", "Together these used 35 vCPU-minutes."]}}